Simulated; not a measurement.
{"series": "Loss of an alkene from OtBu in Zn(OtBu)Z, in the gas", "what_changes": "the ligand Z, which stays", "about": "These values are gathered from the members' own records, and the series may have further members that aren't given here. A pair of members is compared in the methods that have both. The methods disagree on it if two put it in opposite orders, each by more than any stated margin, and it's otherwise too close to tell if one is within that margin. Signs are counted likewise. A percentage is null where the mean size is within the margin. Agreement between methods doesn't show that they're right.", "quantities": [{"quantity": "the reaction's enthalpy at 298 K, in kJ/mol", "methods_and_checks": ["Single points, in Gaussian bases, on PBE0-D3(BJ) structures, with shared vibrational and spin–orbit terms. CCSD(T) is in a triple-zeta basis, with MP2's correction to quadruple zeta. A member may never have been made. The check that follows covers only the members that are marked as within it. On 16 measured enthalpies of reductive elimination (of H2, CH4, SiH4 or a halogen, mostly from groups 13 and 14), ωB97M-V is off by a mean of 11 kJ/mol (3.7%), and passes the marks that were set beforehand."], "members": [{"member": "ZnH(OtBu) (Z = H)", "ωB97M-V": 55.9, "PBE0-D3(BJ)": 60.9, "r²SCAN-D4": 60.1, "ωB97M(2)": 60.9, "CCSD(T)": 63.0}, {"member": "ZnMe(OtBu) (Z = Me)", "ωB97M-V": 56.4, "PBE0-D3(BJ)": 61.2, "r²SCAN-D4": 60.3, "ωB97M(2)": 61.0, "CCSD(T)": 60.9}, {"member": "ZnCl(OtBu) (Z = Cl)", "ωB97M-V": 58.5, "PBE0-D3(BJ)": 63.9, "r²SCAN-D4": 63.6, "ωB97M(2)": 63.9, "CCSD(T)": 66.0}, {"member": "Zn(OtBu)2 (Z = OtBu, tert-butoxo)", "ωB97M-V": 59.3, "PBE0-D3(BJ)": 64.0, "r²SCAN-D4": 63.6, "ωB97M(2)": 63.2, "CCSD(T)": 63.7}], "agreement": {"margin": 4.0, "all methods": {"on_each_member's_sign": {"agree": 4, "disagree": 0}, "on_each_pair's_order": {"agree": 0, "disagree": 0, "too_close_to_tell": 6}}, "PBE0-D3(BJ) against ωB97M-V": {"on_each_member's_sign": {"agree": 4, "disagree": 0}, "on_each_pair's_order": {"agree": 0, "disagree": 0, "too_close_to_tell": 6}, "mean_difference": 4.98, "mean_absolute_difference_as_percent_of_the_mean_size": 8.6, "mean_absolute_difference_in_changes_between_members_as_percent_of_their_mean_size": null}, "r²SCAN-D4 against ωB97M-V": {"on_each_member's_sign": {"agree": 4, "disagree": 0}, "on_each_pair's_order": {"agree": 0, "disagree": 0, "too_close_to_tell": 6}, "mean_difference": 4.38, "mean_absolute_difference_as_percent_of_the_mean_size": 7.6, "mean_absolute_difference_in_changes_between_members_as_percent_of_their_mean_size": null}, "ωB97M(2) against ωB97M-V": {"on_each_member's_sign": {"agree": 4, "disagree": 0}, "on_each_pair's_order": {"agree": 0, "disagree": 0, "too_close_to_tell": 6}, "mean_difference": 4.73, "mean_absolute_difference_as_percent_of_the_mean_size": 8.2, "mean_absolute_difference_in_changes_between_members_as_percent_of_their_mean_size": null}, "CCSD(T) against ωB97M-V": {"on_each_member's_sign": {"agree": 4, "disagree": 0}, "on_each_pair's_order": {"agree": 0, "disagree": 0, "too_close_to_tell": 6}, "mean_difference": 5.88, "mean_absolute_difference_as_percent_of_the_mean_size": 10.2, "mean_absolute_difference_in_changes_between_members_as_percent_of_their_mean_size": null}}}, {"quantity": "the saddle point's enthalpy over the separate reactants at 298 K, in kJ/mol", "methods_and_checks": ["Single points, in Gaussian bases, on PBE0-D3(BJ) structures, with shared vibrational and spin–orbit terms. CCSD(T) is in a triple-zeta basis, with MP2's correction to quadruple zeta. A member may never have been made. The check that follows covers only the members that are marked as within it. A check on 9 measured activation energies (of β-hydride elimination from alkyls of B, Al and Ga, and of the decay of SiH4, Si2H6 and GeH4) missed its marks, as only 5 gave a saddle in PBE0. With ωB97M-V added for such saddles, 9 of the same cases give one, and ωB97M-V is off by a mean of 10 kJ/mol (6.3%), and most on Si2H6, whose saddle lies under its products. Its changes between like molecules are 83% off, and too few are clear for a verdict."], "members": [{"member": "ZnH(OtBu) (Z = H)", "ωB97M-V": 251.6, "PBE0-D3(BJ)": 243.4, "r²SCAN-D4": 228.1, "ωB97M(2)": 250.8, "CCSD(T)": 256.9}, {"member": "ZnMe(OtBu) (Z = Me)", "ωB97M-V": 252.6, "PBE0-D3(BJ)": 244.7, "r²SCAN-D4": 230.5, "ωB97M(2)": 252.4, "CCSD(T)": 257.2}, {"member": "ZnCl(OtBu) (Z = Cl)", "ωB97M-V": 244.0, "PBE0-D3(BJ)": 235.3, "r²SCAN-D4": 218.1, "ωB97M(2)": 242.6, "CCSD(T)": 249.9}, {"member": "Zn(OtBu)2 (Z = OtBu, tert-butoxo)", "ωB97M-V": 249.5, "PBE0-D3(BJ)": 241.0, "r²SCAN-D4": 225.3, "ωB97M(2)": 248.9, "CCSD(T)": 255.4}], "agreement": {"margin": 4.0, "all methods": {"on_each_member's_sign": {"agree": 4, "disagree": 0}, "on_each_pair's_order": {"agree": 3, "disagree": 0, "too_close_to_tell": 3}}, "PBE0-D3(BJ) against ωB97M-V": {"on_each_member's_sign": {"agree": 4, "disagree": 0}, "on_each_pair's_order": {"agree": 3, "disagree": 0, "too_close_to_tell": 3}, "mean_difference": -8.32, "mean_absolute_difference_as_percent_of_the_mean_size": 3.3, "mean_absolute_difference_in_changes_between_members_as_percent_of_their_mean_size": 9.7}, "r²SCAN-D4 against ωB97M-V": {"on_each_member's_sign": {"agree": 4, "disagree": 0}, "on_each_pair's_order": {"agree": 3, "disagree": 0, "too_close_to_tell": 3}, "mean_difference": -23.9, "mean_absolute_difference_as_percent_of_the_mean_size": 9.6, "mean_absolute_difference_in_changes_between_members_as_percent_of_their_mean_size": 43.4}, "ωB97M(2) against ωB97M-V": {"on_each_member's_sign": {"agree": 4, "disagree": 0}, "on_each_pair's_order": {"agree": 3, "disagree": 0, "too_close_to_tell": 3}, "mean_difference": -0.75, "mean_absolute_difference_as_percent_of_the_mean_size": 0.3, "mean_absolute_difference_in_changes_between_members_as_percent_of_their_mean_size": 13.6}, "CCSD(T) against ωB97M-V": {"on_each_member's_sign": {"agree": 4, "disagree": 0}, "on_each_pair's_order": {"agree": 3, "disagree": 0, "too_close_to_tell": 3}, "mean_difference": 5.42, "mean_absolute_difference_as_percent_of_the_mean_size": 2.2, "mean_absolute_difference_in_changes_between_members_as_percent_of_their_mean_size": 16.1}}}]}